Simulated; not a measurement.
{"formula": "Sr2Mn3(HPO4)2(PO4)2", "space_group": "P2_1/c", "property": "phonon spectrum", "method": {"name": "harmonic phonons by finite displacements in r²SCAN+U", "program": "The DFT code for the forces and phonopy 4.13 for the interpolation, with our own scripts for the force constants and sums", "known_error": "In our tests of r²SCAN on magnetic insulators, mostly with a U, the highest optical frequency at Γ, without any longitudinal shift, was typically 1% from the measured one and at worst 35% (17 crystals), and the entropy, which lacks the spins' part, up to 22% too low (4)."}, "notes": ["The force constants are from frozen waves at 8 distinct wavevectors, on a superlattice that is at least 15 Å across.", "The LO–TO splitting is from Born charges and ε∞ found by perturbation theory with PBEsol+U, on the crystal as relaxed in PBEsol+U, with a U of 3.9 eV on Mn, so the longitudinal modes and the highest frequency are less sure than the rest.", "The optical frequencies at Γ are without the shift of the longitudinal modes.", "The sums over the modes are given whether or not the crystal survives to each temperature, and leave out anharmonicity, thermal expansion and the spins' part.", "An instability between the calculated wavevectors could be missed, as could a weak one to a uniform strain.", "The Debye temperature is that of a Debye spectrum with the same mean frequency, and can lie far from the usual one, which rests on the sound waves.", "The dispersion's lines are in the reciprocal axes of the conventional cell, and run from Γ up to the wave that doubles the primitive cell. A point with * is interpolated, which is least sure for the lowest branches, and can make a real mode imaginary. At ζ = 0 the longitudinal modes have their shift for that direction. Only the lowest and the highest modes are listed, and … stands for the rest.", "Wavevectors q are in the reciprocal axes of the conventional cell.", "The remaining notes are on the crystal's structure and ground state.", "In our tests on oxides of divalent Mn or Ni, the gap in r²SCAN with a U was mostly too narrow, by up to 1.8 eV.", "r²SCAN+U can choose the wrong magnetic order, or give one to a crystal that really has none."], "caution": "The crystal's structure or ground state is in some doubt; see the notes after the results.", "values": {"has_imaginary_modes": false, "highest_frequency_cm-1": 2643, "optical_frequencies_at_gamma_cm-1": [68, 70, 73, 78, 84, 87, 89, 91, 93, 94, 97, 105, 108, 109, 111, 113, 116, 116, 119, 120, 122, 128, 128, 131, 131, 133, 136, 141, 142, 147, 150, 151, 154, 166, 168, 169, 171, 175, 176, 176, 178, 186, 186, 187, 188, 190, 193, 200, 201, 205, 205, 207, 209, 218, 220, 223, 225, 234, 235, 238, 240, 247, 249, 252, 254, 273, 277, 278, 278, 285, 287, 303, 313, 334, 340, 366, 378, 382, 386, 403, 406, 406, 412, 435, 439, 441, 449, 459, 462, 476, 487, 519, 520, 520, 521, 528, 528, 529, 530, 560, 560, 564, 572, 574, 574, 578, 581, 584, 585, 587, 589, 590, 596, 596, 609, 918, 918, 919, 919, 943, 944, 944, 947, 969, 972, 977, 978, 1002, 1003, 1003, 1005, 1012, 1018, 1021, 1032, 1034, 1042, 1045, 1049, 1051, 1052, 1063, 1064, 1066, 1068, 1080, 1102, 1112, 1126, 1140, 1171, 1324, 1325, 1326, 1334, 2539, 2543, 2579, 2591], "highest_longitudinal_frequency_at_gamma_cm-1": 2643, "frequencies_at_zone_boundary_cm-1": {"q = (0, 1/2, 0)": [50, 50, 55, 55, 69, 69, 76, 76, 88, 88, 91, 91, 102, 102, 105, 105, 109, 109, 113, 113, 116, 116, 119, 119, 126, 126, 132, 132, 133, 133, 144, 144, 152, 152, 153, 153, 161, 161, 172, 172, 174, 174, 183, 183, 186, 186, 188, 188, 195, 195, 198, 198, 206, 206, 212, 212, 218, 218, 221, 221, 228, 228, 240, 240, 249, 249, 262, 262, 274, 274, 282, 282, 298, 298, 314, 314, 337, 337, 370, 370, 385, 385, 405, 405, 411, 411, 437, 437, 447, 447, 460, 460, 479, 479, 519, 519, 522, 522, 529, 529, 530, 530, 560, 560, 568, 568, 576, 576, 578, 578, 586, 586, 590, 590, 596, 596, 606, 606, 918, 918, 918, 918, 944, 944, 946, 946, 973, 973, 977, 977, 1005, 1005, 1008, 1008, 1010, 1010, 1030, 1030, 1040, 1040, 1043, 1043, 1055, 1055, 1070, 1070, 1077, 1077, 1104, 1104, 1127, 1127, 1157, 1157, 1324, 1324, 1331, 1331, 2541, 2541, 2583, 2583], "q = (0, 0, 1/2)": [53, 53, 58, 58, 76, 76, 84, 84, 86, 86, 92, 92, 94, 94, 105, 105, 115, 115, 116, 116, 123, 123, 126, 126, 132, 132, 133, 133, 139, 139, 144, 144, 156, 156, 158, 158, 163, 163, 169, 169, 170, 170, 173, 173, 177, 177, 183, 183, 193, 193, 199, 199, 200, 200, 213, 213, 216, 216, 219, 219, 236, 236, 240, 240, 252, 252, 257, 257, 270, 270, 279, 279, 293, 293, 328, 328, 336, 336, 374, 374, 383, 383, 403, 403, 408, 408, 441, 441, 445, 445, 467, 467, 478, 478, 520, 520, 523, 523, 528, 528, 530, 530, 564, 564, 567, 567, 578, 578, 580, 580, 587, 587, 588, 588, 593, 593, 604, 604, 918, 918, 919, 919, 944, 944, 947, 947, 972, 972, 976, 976, 1006, 1006, 1010, 1010, 1017, 1017, 1029, 1029, 1037, 1037, 1050, 1050, 1054, 1054, 1058, 1058, 1068, 1068, 1106, 1106, 1128, 1128, 1165, 1165, 1325, 1325, 1334, 1334, 2559, 2559, 2604, 2604], "q = (1/2, 1/2, 0)": [59, 59, 67, 67, 72, 72, 78, 78, 87, 87, 92, 92, 98, 98, 104, 104, 113, 113, 114, 114, 123, 123, 126, 126, 130, 130, 135, 135, 139, 139, 142, 142, 151, 151, 159, 159, 163, 163, 167, 167, 169, 169, 179, 179, 182, 182, 186, 186, 193, 193, 197, 197, 202, 202, 208, 208, 216, 216, 224, 224, 227, 227, 242, 242, 253, 253, 269, 269, 271, 271, 279, 279, 289, 289, 317, 317, 330, 330, 368, 368, 387, 387, 404, 404, 412, 412, 441, 441, 448, 448, 462, 462, 473, 473, 519, 519, 524, 524, 525, 525, 539, 539, 561, 561, 571, 571, 574, 574, 581, 581, 584, 584, 594, 594, 596, 596, 601, 601, 916, 916, 921, 921, 943, 943, 948, 948, 971, 971, 990, 990, 1004, 1004, 1008, 1008, 1017, 1017, 1029, 1029, 1038, 1038, 1044, 1044, 1054, 1054, 1068, 1068, 1086, 1086, 1102, 1102, 1112, 1112, 1149, 1149, 1324, 1324, 1337, 1337, 2554, 2554, 2578, 2578], "q = (1/2, 0, 0)": [60, 60, 64, 66, 74, 76, 78, 80, 84, 90, 93, 97, 101, 102, 102, 102, 106, 111, 115, 119, 122, 122, 123, 128, 129, 131, 134, 136, 138, 139, 141, 147, 147, 151, 154, 158, 166, 166, 166, 166, 167, 169, 175, 179, 181, 182, 186, 188, 190, 192, 194, 198, 199, 200, 206, 208, 209, 212, 217, 220, 231, 242, 244, 245, 251, 257, 260, 261, 274, 275, 280, 281, 290, 304, 315, 320, 326, 333, 366, 376, 379, 392, 401, 404, 408, 411, 436, 441, 445, 457, 457, 468, 469, 477, 516, 523, 523, 524, 525, 526, 539, 539, 562, 565, 569, 575, 578, 580, 580, 581, 582, 585, 588, 594, 594, 595, 595, 606, 915, 917, 921, 921, 943, 945, 945, 952, 970, 976, 984, 1000, 1001, 1005, 1010, 1012, 1018, 1022, 1024, 1028, 1038, 1039, 1040, 1050, 1052, 1060, 1065, 1074, 1076, 1086, 1087, 1105, 1108, 1113, 1136, 1160, 1325, 1328, 1330, 1344, 2548, 2571, 2576, 2582], "q = (0, 1/2, 1/2)": [61, 61, 64, 64, 68, 68, 76, 76, 86, 86, 95, 95, 99, 99, 101, 101, 104, 104, 118, 118, 119, 119, 132, 132, 133, 133, 136, 136, 140, 140, 150, 150, 153, 153, 156, 156, 165, 165, 166, 166, 173, 173, 177, 177, 181, 181, 183, 183, 194, 194, 200, 200, 201, 201, 205, 205, 217, 217, 218, 218, 226, 226, 231, 231, 249, 249, 268, 268, 269, 269, 285, 285, 292, 292, 326, 326, 336, 336, 373, 373, 384, 384, 404, 404, 408, 408, 441, 441, 447, 447, 465, 465, 472, 472, 519, 519, 524, 524, 529, 529, 529, 529, 563, 563, 566, 566, 578, 578, 578, 578, 585, 585, 588, 588, 600, 600, 603, 603, 918, 918, 918, 918, 944, 944, 947, 947, 969, 969, 979, 979, 1006, 1006, 1010, 1010, 1023, 1023, 1025, 1025, 1040, 1040, 1041, 1041, 1054, 1054, 1068, 1068, 1085, 1085, 1086, 1086, 1147, 1147, 1148, 1148, 1326, 1326, 1331, 1331, 2567, 2567, 2575, 2575], "q = (1/2, 1/2, 1/2)": [61, 61, 62, 62, 71, 71, 79, 79, 88, 88, 91, 91, 94, 94, 98, 98, 103, 103, 112, 112, 113, 113, 123, 123, 131, 131, 133, 133, 144, 144, 147, 147, 153, 153, 160, 160, 165, 165, 173, 173, 175, 175, 179, 179, 186, 186, 195, 195, 197, 197, 198, 198, 204, 204, 208, 208, 217, 217, 223, 223, 230, 230, 240, 240, 249, 249, 269, 269, 270, 270, 281, 281, 281, 281, 319, 319, 320, 320, 370, 370, 385, 385, 406, 406, 408, 408, 446, 446, 446, 446, 467, 467, 469, 469, 520, 520, 521, 521, 528, 528, 533, 533, 565, 565, 570, 570, 578, 578, 580, 580, 587, 587, 591, 591, 595, 595, 599, 599, 918, 918, 919, 919, 944, 944, 946, 946, 976, 976, 981, 981, 1006, 1006, 1009, 1009, 1012, 1012, 1032, 1032, 1035, 1035, 1051, 1051, 1052, 1052, 1062, 1062, 1078, 1078, 1100, 1100, 1134, 1134, 1141, 1141, 1326, 1326, 1336, 1336, 2565, 2565, 2566, 2566], "q = (1/2, 0, 1/2)": [64, 64, 68, 68, 74, 74, 80, 80, 91, 91, 96, 96, 103, 103, 105, 105, 107, 107, 108, 108, 114, 114, 116, 116, 127, 127, 136, 136, 138, 138, 140, 140, 157, 157, 158, 158, 165, 165, 168, 168, 170, 170, 178, 178, 182, 182, 190, 190, 191, 191, 195, 195, 203, 203, 211, 211, 213, 213, 232, 232, 236, 236, 246, 246, 252, 252, 263, 263, 268, 268, 278, 278, 293, 293, 318, 318, 322, 322, 371, 371, 384, 384, 403, 403, 408, 408, 441, 441, 448, 448, 465, 465, 474, 474, 520, 520, 521, 521, 530, 530, 531, 531, 567, 567, 572, 572, 576, 576, 582, 582, 586, 586, 589, 589, 593, 593, 600, 600, 918, 918, 919, 919, 944, 944, 948, 948, 975, 975, 983, 983, 1004, 1004, 1008, 1008, 1013, 1013, 1030, 1030, 1040, 1040, 1043, 1043, 1051, 1051, 1069, 1069, 1079, 1079, 1097, 1097, 1126, 1126, 1147, 1147, 1326, 1326, 1340, 1340, 2559, 2559, 2576, 2576]}, "dispersion_cm-1": {"(ζ, 0, 0)": {"ζ = 0": [0, 0, 0, 68, 70, 75, 78, 85, 87, 89, 91, 93, 94, 98, 105, 108, 111, "…", 1334, 2543, 2578, 2579, 2591], "ζ = 1/4*": [32, 36, 57, 72, 72, 73, 77, 86, 87, 88, 90, 93, 98, 103, 104, "…", 1339, 2545, 2575, 2578, 2587], "ζ = 1/2": [60, 60, 64, 66, 74, 76, 78, 80, 84, 90, 93, 97, 101, 102, 102, "…", 1344, 2548, 2571, 2576, 2582]}, "(0, ζ, 0)": {"ζ = 0": [0, 0, 0, 68, 73, 75, 78, 86, 87, 89, 91, 94, 97, 98, 105, 108, 109, "…", 1334, 2539, 2543, 2579, 2591], "ζ = 1/4*": [27, 31, 48, 65, 69, 74, 78, 83, 83, 87, 90, 92, 97, 99, 104, "…", 1333, 2540, 2542, 2580, 2588], "ζ = 1/2": [50, 50, 55, 55, 69, 69, 76, 76, 88, 88, 91, 91, 102, 102, 105, 105, 109, 109, 113, 113, 116, 116, 119, 119, 126, 126, 133, 133, 133, 133, "…", 1157, 1157, 1324, 1324, 1331, 1331, 2541, 2541, 2583, 2583]}, "(0, 0, ζ)": {"ζ = 0": [0, 0, 0, 68, 70, 73, 78, 85, 87, 89, 91, 93, 94, 100, 105, 108, 111, "…", 1335, 2543, 2579, 2591, 2624], "ζ = 1/4*": [29, 30, 56, 67, 71, 76, 77, 78, 87, 90, 91, 93, 93, 101, 101, "…", 1335, 2547, 2573, 2595, 2618], "ζ = 1/2": [53, 53, 58, 58, 76, 76, 84, 84, 86, 86, 92, 92, 94, 94, 105, 105, 115, 115, 115, 115, 123, 123, 126, 126, 132, 132, 133, 133, 139, 139, "…", 1165, 1165, 1325, 1325, 1334, 1334, 2559, 2559, 2604, 2604]}}, "density_of_states": {"bin_width_cm-1": 200, "percent_of_modes": [32, 19, 21, 1, 7, 15, 2, 0, 0, 0, 0, 0, 2, 0]}, "mean_frequency_cm-1": 532, "mean_frequency_by_element_cm-1": {"Sr": 120, "Mn": 185, "H": 1553, "P": 640, "O": 494}, "debye_temperature_of_the_mean_frequency_K": 1021, "widest_gap_cm-1": 1195, "branch_groups": [{"branches": 78, "range_cm-1": [0, 340], "kinetic_energy_percent": {"O": 52, "Mn": 23, "Sr": 15, "P": 10}}, {"branches": 4, "range_cm-1": [366, 392], "kinetic_energy_percent": {"O": 97}}, {"branches": 4, "range_cm-1": [401, 412], "kinetic_energy_percent": {"O": 96}}, {"branches": 8, "range_cm-1": [435, 487], "kinetic_energy_percent": {"O": 93}}, {"branches": 8, "range_cm-1": [516, 546], "kinetic_energy_percent": {"O": 75, "P": 23}}, {"branches": 16, "range_cm-1": [558, 610], "kinetic_energy_percent": {"O": 76, "P": 22}}, {"branches": 4, "range_cm-1": [915, 922], "kinetic_energy_percent": {"O": 86, "P": 13}}, {"branches": 4, "range_cm-1": [943, 952], "kinetic_energy_percent": {"O": 86}}, {"branches": 28, "range_cm-1": [969, 1171], "kinetic_energy_percent": {"O": 53, "P": 33, "H": 14}}, {"branches": 4, "range_cm-1": [1324, 1344], "kinetic_energy_percent": {"H": 87}}, {"branches": 4, "range_cm-1": [2539, 2643], "kinetic_energy_percent": {"H": 92}}], "zero_point_energy_meV_per_atom": 99.0, "vibrational_free_energy_meV_per_atom": {"50 K": 99, "100 K": 97, "200 K": 88, "298 K": 72, "600 K": -6, "1000 K": -160}, "vibrational_entropy_J_per_K_mol_atoms": {"50 K": 1.4, "100 K": 5.2, "200 K": 12.3, "298 K": 18.1, "600 K": 31.2, "1000 K": 42.5}, "isochoric_heat_capacity_J_per_K_mol_atoms": {"50 K": 3.2, "100 K": 7.7, "200 K": 12.9, "298 K": 16.1, "600 K": 21.0, "1000 K": 23.1}, "isochoric_specific_heat_at_298_K_J_per_g_K": 0.602, "mean_on_site_force_constant_N_per_m": {"Sr": 95, "Mn": 137, "H": 173, "P": 1023, "O": 345}, "rms_displacement_along_one_axis_at_298_K_Å": {"Sr": 0.1, "Mn": 0.091, "H": 0.143, "P": 0.078, "O": 0.108}, "rms_displacement_along_one_axis_at_0_K_Å": {"Sr": 0.044, "Mn": 0.046, "H": 0.121, "P": 0.042, "O": 0.062}, "rms_displacement_by_axis_at_298_K_Å": {"Sr": {"a": 0.096, "b": 0.102, "c": 0.099}, "Mn": {"a": 0.098, "b": 0.088, "c": 0.092}, "H": {"a": 0.134, "b": 0.16, "c": 0.139}, "P": {"a": 0.079, "b": 0.084, "c": 0.072}, "O": {"a": 0.109, "b": 0.116, "c": 0.098}}}, "structure": {"cell": {"a": 7.86, "b": 8.758, "c": 9.655, "beta": 101.67}, "sites": [["Sr", "4e", 0.4265, 0.0231, 0.2662], ["Mn", "2a", 0, 0, 0], ["Mn", "4e", 0.106, 0.6437, 0.0952], ["H", "4e", 0.3954, 0.1575, 0.9285], ["P", "4e", 0.144, 0.2029, 0.7305], ["P", "4e", 0.3503, 0.7155, 0.438], ["O", "4e", 0.0601, 0.1799, 0.8601], ["O", "4e", 0.063, 0.0945, 0.6091], ["O", "4e", 0.1205, 0.1293, 0.1849], ["O", "4e", 0.2427, 0.6246, 0.5244], ["O", "4e", 0.299, 0.6965, 0.2783], ["O", "4e", 0.3419, 0.1715, 0.7746], ["O", "4e", 0.3513, 0.6167, 0.9855], ["O", "4e", 0.4563, 0.1547, 0.0331]], "relaxed_in": "r²SCAN+U (U = 1.7 eV on Mn)", "starting_structure": "a measured one from the Crystallography Open Database"}, "ground_state": {"method": "r²SCAN+U", "program": "dft", "energy_above_hull_meV_per_atom": 0, "magnetic_order": "antiferromagnetic"}, "notes_on_the_results": {"notes": ["The zone's boundary is listed only where a wave doubles the cell. The softest mode there has 32% of its kinetic energy on Sr, 30% on O, 25% on Mn and 13% on P, and moves the atoms mostly along a.", "The forces are those of its calculated antiferromagnetic order at 0 K.", "The remaining notes are on the crystal's structure and ground state.", "In rougher runs, whose k-points may differ, another magnetic order lies only 2.7 meV per Mn above the one that is given, and has a gap in r²SCAN+U that is about 0.4 eV narrower."]}, "run_times": {"this_property": ["r²SCAN+U single point, 375 runs (spin-polarised): from 19 s (54 atoms, 16 k-points) to 3.6 min (108 atoms, 8 k-points) on 16 vCPUs, summing to 9.2 h.", "PBEsol+U single point, 2 runs (54 atoms, spin-polarised): 20 s (18 k-points) and 45 s (60 k-points) on 16 vCPUs.", "PBEsol+U relaxation (54 atoms, 18 k-points, spin-polarised, 9 steps): 35 s on 16 vCPUs (Intel Xeon).", "PBEsol+U single point with band energies, 2 runs (54 atoms, 60 k-points, spin-polarised): 95 s (bands at 36 k-points) and 3.6 min (bands at 95 k-points) on 16 vCPUs (Intel Xeon).", "PBEsol+U DFPT permittivity and Born charges with their ground state (54 atoms, 18 k-points, further k-points of its own for the field's response, spin-polarised): 3.5 min on 16 vCPUs (Intel Xeon).", "phonopy, phonon spectrum and thermal properties from given force constants (54 atoms): 47 s on 4 vCPUs (Intel Xeon).", "phonopy, phonon density of states from given force constants (54 atoms): 6 s on 4 vCPUs (Intel Xeon).", "phonopy, phonon dispersion from given force constants (54 atoms): 3 s on 4 vCPUs (Intel Xeon).", "Together these used 151 vCPU-hours."]}}